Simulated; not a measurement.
{"series": "Core levels after a step on hydroxylated α-Al₂O₃(0001), with 15.3 bridging OH per nm²: MEt₃ binds at O–H and loses Et as C₂H₆", "what_changes": "the central atom M", "about": "These values are gathered from the members' own records, and the series may have further members that aren't given here. A pair of members is compared in the methods that have both. The methods disagree on it if two put it in opposite orders, each by more than any stated margin, and it's otherwise too close to tell if one is within that margin. Signs are counted likewise. A percentage is null where the mean size is within the margin. Agreement between methods doesn't show that they're right.", "quantities": [{"quantity": "C 1s binding energy from the clean face's vacuum level, in eV", "methods_and_checks": ["Plane-wave PAW DFT in VASP 6.6.1, as the difference of total energies with and without a core hole, corrected on a surface for the hole's periodic images. Each functional takes the same structure, which r²SCAN+rVV10 in our DFT code relaxed, mostly from a learned potential's proposal. Each element's binding energies are tied to one measured line, so the functionals' agreement on their size shows little, and it's their changes between members that test them. The runs have a frozen core, and on our test molecules r²SCAN's 2p shifts of Al, Si, P and S were on average 6 to 7% larger than all-electron PySCF's, by up to 0.6 eV, and some metals' were off by as large a share or more. A small shift whose initial- and final-state parts nearly cancel can be off by a larger one. A member with unlike atoms of an element gives the sort that its note names. Unless the quantity names an element, that atom can be of another element from one member to the next, as the one that binds comes first. Outside metals each face has its own zero, its vacuum level, so a change of binding energy between faces includes that of their potentials, and spectra wouldn't show it as it stands. Members can differ in their site and coverage, and their own records have the known errors."], "members": [{"member": "Al (monomer)", "note": "1s of C in C4H10Al, bonded to 2 H, C and Al; its sort is unchecked against measurements", "r²SCAN": 287.6, "HSE06": 287.64, "PBEsol": 287.74}, {"member": "Ga", "note": "1s of C in C4H10Ga, bonded to 2 H, C and Ga; its sort is unchecked against measurements", "r²SCAN": 288.16, "HSE06": 288.19, "PBEsol": 288.27}], "agreement": {"margin": 0.1, "all methods": {"on_each_member's_sign": {"agree": 2, "disagree": 0}, "on_each_pair's_order": {"agree": 1, "disagree": 0}}, "HSE06 against r²SCAN": {"on_each_member's_sign": {"agree": 2, "disagree": 0}, "on_each_pair's_order": {"agree": 1, "disagree": 0}, "mean_difference": 0.035, "mean_absolute_difference_as_percent_of_the_mean_size": 0.0, "mean_absolute_difference_in_changes_between_members_as_percent_of_their_mean_size": 1.8}, "PBEsol against r²SCAN": {"on_each_member's_sign": {"agree": 2, "disagree": 0}, "on_each_pair's_order": {"agree": 1, "disagree": 0}, "mean_difference": 0.125, "mean_absolute_difference_as_percent_of_the_mean_size": 0.0, "mean_absolute_difference_in_changes_between_members_as_percent_of_their_mean_size": 5.4}}}, {"quantity": "shift from the substrate's own line, of a surface atom that the species has changed, in eV", "methods_and_checks": ["Plane-wave PAW DFT in VASP 6.6.1, as the difference of total energies with and without a core hole, corrected on a surface for the hole's periodic images. Each functional takes the same structure, which r²SCAN+rVV10 in our DFT code relaxed, mostly from a learned potential's proposal. Each element's binding energies are tied to one measured line, so the functionals' agreement on their size shows little, and it's their changes between members that test them. The runs have a frozen core, and on our test molecules r²SCAN's 2p shifts of Al, Si, P and S were on average 6 to 7% larger than all-electron PySCF's, by up to 0.6 eV, and some metals' were off by as large a share or more. A small shift whose initial- and final-state parts nearly cancel can be off by a larger one. A member with unlike atoms of an element gives the sort that its note names. Unless the quantity names an element, that atom can be of another element from one member to the next, as the one that binds comes first. Outside metals each face has its own zero, its vacuum level, so a change of binding energy between faces includes that of their potentials, and spectra wouldn't show it as it stands. Members can differ in their site and coverage, and their own records have the known errors."], "members": [{"member": "Al (monomer)", "note": "1s of surface O bonded to 2 Al, and to Al of the species; its sort is unchecked against measurements", "r²SCAN": -0.19, "HSE06": -0.19, "PBEsol": -0.2}, {"member": "Ga", "note": "1s of surface O bonded to 2 Al, and to Ga of the species; its sort is unchecked against measurements", "r²SCAN": -0.34, "HSE06": -0.32, "PBEsol": -0.3}], "agreement": {"margin": 0.1, "all methods": {"on_each_member's_sign": {"agree": 2, "disagree": 0}, "on_each_pair's_order": {"agree": 0, "disagree": 0, "too_close_to_tell": 1}}, "HSE06 against r²SCAN": {"on_each_member's_sign": {"agree": 2, "disagree": 0}, "on_each_pair's_order": {"agree": 1, "disagree": 0}, "mean_difference": 0.01, "mean_absolute_difference_as_percent_of_the_mean_size": 3.8, "mean_absolute_difference_in_changes_between_members_as_percent_of_their_mean_size": 13.3}, "PBEsol against r²SCAN": {"on_each_member's_sign": {"agree": 2, "disagree": 0}, "on_each_pair's_order": {"agree": 0, "disagree": 0, "too_close_to_tell": 1}, "mean_difference": 0.015, "mean_absolute_difference_as_percent_of_the_mean_size": 9.4, "mean_absolute_difference_in_changes_between_members_as_percent_of_their_mean_size": 33.3}}}]}